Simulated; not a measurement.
{"formula": "C23H12OS2", "space_group": "C2", "property": "refractive index and optical absorption", "method": {"name": "r²SCAN+rVV10 by independent particles, moved to HSE06's gap, without excitons, local fields, phonons or spin–orbit coupling", "program": "dft", "known_error": "In our tests on three crystals of molecules or rare-gas atoms the refractive index was 6 to 9% too high, partly because their relaxed cells are denser than the measured ones."}, "notes": ["Local fields, which are strong in a molecule or a molecular ion, would lower the index most along its bonds, and can halve the birefringence, though they hardly changed a carbonate's.", "The onsets rest on HSE06's gap, which is too narrow in such crystals, and leave out excitons, which lower a real edge and so take back much of that error, or reverse it. In our two tests, that gap lay 0.3 and 0.4 eV above the measured edge of absorption.", "Coordinates of k are in the reciprocal axes of the conventional cell."], "caution": "The crystal's structure or ground state is in some doubt; see the notes after the results.", "structure": {"cell": {"a": 39.866, "b": 3.807, "c": 10.13, "beta": 90.46}, "sites": [["C", "4c", 0.0139, 0.0092, 0.2709], ["C", "4c", 0.0325, 0.9824, 0.1579], ["C", "4c", 0.0639, 0.824, 0.1792], ["C", "4c", 0.0639, 0.4629, 0.8215], ["C", "4c", 0.0662, 0.5216, 0.6845], ["C", "4c", 0.0698, 0.7279, 0.3097], ["C", "4c", 0.0892, 0.3042, 0.8935], ["C", "4c", 0.0951, 0.4216, 0.6195], ["C", "4c", 0.0988, 0.5604, 0.3632], ["C", "4c", 0.1075, 0.4433, 0.4862], ["C", "4c", 0.1188, 0.1932, 0.8305], ["C", "4c", 0.1211, 0.2574, 0.6946], ["C", "4c", 0.1288, 0.4779, 0.2769], ["C", "4c", 0.142, 0.2845, 0.4849], ["C", "4c", 0.1465, 0.025, 0.8917], ["C", "4c", 0.1495, 0.1667, 0.6177], ["C", "4c", 0.1555, 0.3055, 0.3614], ["C", "4c", 0.1741, 0.9335, 0.8176], ["C", "4c", 0.1761, 0, 0.681], ["C", "4c", 0.1873, 0.2115, 0.3073], ["C", "4c", 0.1984, 0.2605, 0.1789], ["C", "4c", 0.2316, 0.1485, 0.1598], ["C", "4c", 0.2462, 0.0141, 0.272], ["H", "4c", 0.0106, 0.1234, 0.7162], ["H", "4c", 0.024, 0.0786, 0.0627], ["H", "4c", 0.0413, 0.5503, 0.8715], ["H", "4c", 0.0455, 0.647, 0.6337], ["H", "4c", 0.0822, 0.7766, 0.1036], ["H", "4c", 0.0868, 0.2683, 0.999], ["H", "4c", 0.1457, 0.9653, 0.9962], ["H", "4c", 0.1828, 0.3782, 0.1035], ["H", "4c", 0.195, 0.8024, 0.8658], ["H", "4c", 0.1982, 0.9161, 0.6287], ["H", "4c", 0.229, 0.404, 0.7151], ["H", "4c", 0.2445, 0.1657, 0.0662], ["O", "4c", 0.1309, 0.5392, 0.1598], ["S", "4c", 0.0351, 0.8412, 0.4035], ["S", "4c", 0.2192, 0.0234, 0.4015]], "relaxed_in": "r²SCAN+rVV10", "starting_structure": "a measured one from the Crystallography Open Database"}, "values": {"refractive_index_at_long_wavelengths": 2.27, "electronic_permittivity": 5.25, "refractive_index_at_589_nm": 2.51, "refractive_index_at_589_nm_by_polarisation": {"along b": 1.79, "nearly perpendicular to the bc plane": 2.26, "at 6° from c": 3.48}, "birefringence_at_long_wavelengths": 0.716, "birefringence_at_589_nm": 1.696, "abbe_number": null, "onset_of_direct_absorption_at_1_per_μm_eV": 1.33, "onset_above_band_gap_eV": 0.04, "onset_of_direct_absorption_at_10_per_μm_eV": 1.44, "direct_absorption_at_589_nm_per_μm": 0, "efficiency_of_an_ideal_solar_cell_0.5_μm_thick_by_direct_absorption_percent": 22.5}, "ground_state": {"method": "r²SCAN+rVV10", "program": "dft", "energy_above_hull_meV_per_atom": 226, "magnetic_order": "none"}, "notes_on_the_results": {"notes": ["Every transition is moved up by 0.51 eV, which makes the least direct gap 1.33 eV, as in HSE06. The band gap in HSE06 is 1.29 eV, and without phonons nothing is absorbed between the two.", "The transition across r²SCAN+rVV10's least direct gap, at the zone-boundary point k = (0.5, 0.5, −0.5), is weak: its Kane energy 2|p|²/m is 0.04 eV, as a mean over polarisations. Several states lie at each end, and the Kane energy is summed over those at one end. The first transition at that point whose mean Kane energy is 1 eV or more lies 1.28 eV higher.", "Some polarisation reaches 1 per μm at 1.33 eV, and each has done so by 2.37 eV. But they don't all reach it at once until 2.54 eV.", "Up to 8 eV, the mean ε₂, smoothed by 0.1 eV, has 5 peaks, of which the lowest in energy and the most prominent are 2.1 at 1.5 eV, 9.8 at 2.6 eV, 5.0 at 3.6 eV and 3.9 at 5.4 eV.", "The mean index rises by 0.8197 from 656 to 486 nm, for an Abbe number of 1.8, which doesn't count, since the crystal absorbs at or near those wavelengths.", "The mean indices, the absorption, its onsets and the efficiency are from n and k averaged over the three principal polarisations, whose permittivities are the eigenvalues of the complex tensor. The electronic permittivity is the mean of those eigenvalues in the static limit, and so needn't be the mean index squared.", "Sunlight (AM1.5G) offers 36.2 mA/cm² above the band gap of 1.29 eV, of which a film 500 nm thick on a mirror, with no reflection at its front, absorbs 24.9. With only the radiative loss of a perfect absorber with that gap, a film's efficiency would be 22.5%.", "The remaining notes are on the crystal's structure and ground state.", "Its volume ends 6% smaller than in the measured structure from which it began. The calculation leaves out thermal and zero-point expansion.", "In our tests on crystals of molecules, so narrow a gap in r²SCAN+rVV10 was typically 25 to 40% narrower than HSE06's, which may itself be too narrow."]}, "run_times": {"this_property": ["HSE06 single point with band energies (76 atoms, 10 k-points, bands at 5 k-points): 2.5 min on 32 vCPUs (Intel Xeon).", "r²SCAN+rVV10 single point with independent-particle optics (76 atoms, 60 k-points, 30-point k-mesh for the optics, 307 bands, k·p interpolation between the k-points): 91 s on 16 vCPUs (Intel Xeon).", "r²SCAN+rVV10 single point with independent-particle optics (76 atoms, 60 k-points, 1 k-point for the optics, 91 empty bands): 98 s on 16 vCPUs (Intel Xeon).", "Together these used 2.1 vCPU-hours."]}}